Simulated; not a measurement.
{"material": "amorphous As₃₀Te₂₆S₂₄Se₂₀", "nominal_atomic_percent": {"As": 30.0, "S": 24.0, "Se": 20.0, "Te": 26.0}, "how_its_cells_were_made": "A learned potential (a NEP) cooled 6 melts of about 100 atoms (starting temperature 1200 K) at 0.7 K/ps, under 0.3 GPa, and another, PET-MAD, annealed them. VASP, in r²SCAN+rVV10 without spin, then relaxed each glass's atoms and volume at 0 K. The melts were cooled under a load, which was chosen to bring six trial glasses near their measured densities. So fast a quench leaves more disorder than a real glass has, and the composition may really crystallise or unmix.", "cell": "Number 3 of 6. One cell's values scatter about the glass's.", "atoms_in_the_cell": {"As": 30, "S": 24, "Se": 20, "Te": 26}, "structure": {"method": "A learned potential's quench, last relaxed in r²SCAN+rVV10 by our DFT code.", "cubic_cell_side_angstrom": 14.404, "positions_angstrom": {"As": [[4.64, 6.06, 10.33], [13.74, 8.06, 8.76], [1.95, 12.54, 14.07], [6.23, 3.23, 3.52], [2.05, 10.43, 8.47], [11.82, 5.24, 9.4], [1.57, 5.83, 6.3], [9.8, 8.51, 1.53], [14.07, 3.15, 7.48], [2.54, 3.48, 9.29], [9.46, 11.3, 13.89], [4.43, 6.25, 3.95], [4.73, 10.96, 4.26], [8.63, 10.32, 2.79], [3.91, 9.5, 9.96], [7.71, 12.72, 8.31], [10.95, 5.82, 2.94], [4.77, 3.7, 6.43], [10.98, 13.75, 8.06], [1.36, 13.83, 8.13], [13.29, 8.2, 5.29], [1.59, 7.72, 0.61], [13.67, 13.73, 10.05], [1.32, 12.91, 4.81], [6.91, 3.34, 9.32], [4.53, 10.9, 13.14], [13.22, 2.1, 3.87], [8.07, 10.54, 6.06], [0.78, 1.26, 1.02], [5.88, 4.49, 12.8]], "S": [[0.19, 9.84, 9.79], [9.17, 14.08, 9.35], [2.88, 9.91, 11.91], [2.1, 13.87, 1.51], [8.76, 9.07, 14.0], [4.43, 2.38, 4.58], [13.3, 10.27, 4.28], [1.9, 2.8, 7.17], [5.7, 2.87, 11.17], [13.87, 4.99, 6.1], [3.07, 7.42, 9.52], [5.26, 4.91, 2.33], [2.33, 12.37, 9.58], [0.33, 8.9, 13.45], [7.67, 5.67, 11.98], [0.35, 5.83, 1.01], [12.15, 0.84, 9.31], [0.97, 1.9, 3.2], [0.89, 8.1, 6.45], [3.21, 10.84, 0.6], [10.95, 3.74, 7.97], [11.45, 4.18, 11.33], [10.19, 11.53, 1.61], [13.51, 1.35, 5.97]], "Se": [[0.57, 4.48, 9.97], [6.92, 4.37, 5.56], [3.91, 13.3, 12.9], [2.03, 5.68, 3.96], [2.34, 10.78, 4.12], [6.84, 3.1, 0.09], [8.87, 10.55, 8.32], [7.85, 0.65, 5.69], [8.85, 6.34, 1.88], [10.08, 10.36, 4.71], [0.1, 12.21, 6.79], [12.98, 13.38, 0.95], [12.12, 9.05, 7.21], [5.46, 1.91, 7.98], [9.87, 6.85, 9.52], [4.38, 8.21, 2.54], [7.35, 12.41, 14.24], [6.19, 5.55, 8.49], [2.63, 1.22, 10.41], [10.04, 4.15, 4.37]], "Te": [[11.58, 8.2, 10.81], [0.62, 4.44, 13.4], [7.51, 8.08, 5.48], [0.5, 0.96, 11.74], [10.29, 2.08, 1.14], [12.36, 12.23, 11.76], [11.86, 6.14, 12.89], [5.89, 12.85, 10.26], [10.37, 0.99, 5.96], [9.0, 2.75, 13.18], [12.13, 4.18, 1.16], [14.28, 9.95, 2.14], [3.3, 13.99, 6.22], [5.07, 8.35, 6.74], [3.26, 6.47, 13.46], [10.06, 5.57, 6.56], [11.46, 14.29, 13.4], [11.95, 14.15, 3.17], [7.36, 14.02, 12.28], [4.68, 11.3, 6.87], [6.44, 7.72, 11.42], [2.63, 2.81, 14.33], [7.81, 13.58, 3.52], [5.14, 13.34, 3.12], [12.53, 8.91, 0.09], [5.4, 7.9, 0.16]]}}, "density": {"method": "The volume that VASP's r²SCAN+rVV10 gave after the learned potential's quench.", "known_error": "It was about 4% under the measured density in 32 chalcogenide glasses and films.", "g_per_cm3": 4.4}, "thermal_conductivity": {"method": "Calculated by the harmonic theory of Allen and Feldman, in r²SCAN+rVV10 without spin, by our plane-wave PAW DFT code. That relaxed the cell's atoms again at its volume, to 0.003 eV/Å, and found its force constants by perturbation theory, at 300 eV and Γ. They were interpolated to 4×4×4 wavevectors, with the long-ranged forces of the Born charges. A mode's diffusivity sums its couplings to the others by the heat flux, and we gave that sum's delta function a Gaussian's standard deviation of 0.39 meV, which is four spacings of the lower half of the modes. The modes have Bose–Einstein statistics, and the structure is frozen at every temperature. Anharmonicity, the long free paths of sound waves, any electrons' heat and a film's interfaces are left out.", "known_error": "It usually reads low, and it failed its check on changes. For about 35 chalcogenide glasses and films at room temperature, it gave a median of about 0.75 of the measured value, and 0.6 to 1.15 for eight in ten. Most bulk selenides read about 0.7, as did Ge₂Sb₂Te₅, the best-measured film, while one laboratory's films and two Te-rich glasses mostly read high. It followed the changes among bulk Ge–Ga–Se glasses, but among like tellurides it did worse than assuming none. Other temperatures are unchecked, and many such glasses soften or crystallise below 600 K.", "at_300_k_w_per_m_k": 0.138, "along_x_y_and_z_at_300_k_w_per_m_k": [0.126, 0.121, 0.167], "by_temperature_w_per_m_k": {"100 K": 0.126, "150 K": 0.133, "200 K": 0.135, "250 K": 0.137, "300 K": 0.138, "400 K": 0.139, "500 K": 0.139, "600 K": 0.14}}, "dielectric_response": {"method": "Perturbation theory in r²SCAN+rVV10 by our DFT code, on one shifted k-point, with the ions' part from the harmonic modes at Γ. One soft mode can dominate that part in a cell.", "known_error": "These weren't checked against measurements, and defect levels in a quenched cell's gap can inflate them. In 99 chalcogenide cells the electronic constant was a median 6% above that of a method in VASP, and the static one 9%. In this cell, the program warned that the k-points may be too few for this response.", "electronic_dielectric_constant": 10.3, "static_dielectric_constant": 18.7, "mean_born_charges_e": {"As": 1.87, "S": -1.53, "Se": -1.17, "Te": 0.15}}, "run_times": ["r²SCAN+rVV10 relaxation, perturbation theory with a field and Allen–Feldman sums in our DFT code (100 atoms): 910 s on 16 vCPUs (AMD EPYC)."]}